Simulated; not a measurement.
{"step": "Al(CH3)F* → AlF* + CH3*", "face": "Mo(111)", "about": "Part of a network of reactions for the thermal atomic layer deposition of Mo on itself. The slab was cut from the crystal at rev-vdW-DF2's lattice (a = 3.149 Å), and is 9.7 Å thick, with its lowest 50% of atoms held. In rev-vdW-DF2 its surface energy is 8% above that of the lowest face that was tried, (110). In rev-vdW-DF2's tests of this slab with Cl, CO and an adatom, a finer k-mesh than the energies' moved an energy of adsorption by up to 0.03 eV (1.5%), a wider cell (where the site was the same) by 0.010 eV (0.6%), and more held layers by 0.06 eV (3.7%), where the percentages are of those energies' mean size.", "method": "Plane-wave PAW DFT in our DFT code. rev-vdW-DF2 made the structures and vibrations, from starts that learned potentials proposed, and r²SCAN+rVV10, optB88-vdW and RPBE are single points on those structures. optB88-vdW is close kin to rev-vdW-DF2, so their agreement shows little, and RPBE has no dispersion, so it binds large fragments too weakly. A star marks what is adsorbed. Each fragment is alone in its cell on a clean face, where a film that grows is crowded and rough. Energies are electronic, with no zero-point energy unless they say so. The slab is Mo84, with its lowest 42 atoms held, in a cell of 1.20 nm² by 25 Å, with a dipole correction. Its k-mesh is 2×2 shifted for structures and 3×3 shifted for energies, which are extrapolated from a Gaussian smearing of 0.2 eV. Each energy had a search for lower electronic states. rev-vdW-DF2's also tested for a magnet, and the other methods have spin only where it found one. Wavenumbers are with the slab held still, so by the reduced mass the stretch of a bond to one of its atoms is too low, by up to about half where that atom is much the lighter. Reactants and products are each at their lowest found, and apart, from runs that aren't among those timed here. Atoms count as bonded within 1.22 times the sum of their covalent radii plus 0.1 Å, and hollows of different stacking aren't told apart.", "search": "The learned potential PET-MAD began 18 scans and 40 guesses with the bonds half made, and refined the lowest, which it also tried at 24 other places. Another learned potential climbed from 32 copies of the lowest tops. DFT tried 3 of the lowest paths, and a lower one may exist. Moves between sites and conformers are taken to be faster than the step. One calculator jumped between all these structures, which is the likely cause of any warning on its trajectory's energy.", "known_errors": ["Against 15 barriers of small molecules on Ru, Rh, Ir and NiAl, derived from measurements (three are those of functionals that match molecular beams, one of them RPBE), the mean absolute error was 0.41 eV (46% of the mean size) in rev-vdW-DF2, 0.50 (55%) in r²SCAN+rVV10, 0.35 (39%) in optB88-vdW and 0.16 (18%) in RPBE. On average rev-vdW-DF2 put the 7 from the gas 0.56 eV (77%) too low, the 5 splittings on the surface 0.29 eV (31%) too low and the 3 recombinations 0.28 eV (22%) too high. In rev-vdW-DF2, 29 differences between them of over 0.2 eV (0.87 on average) were 58% off, and 86% had the right sign. So rev-vdW-DF2 missed our pass mark (0.2 eV and 25%, with differences under 50% off and 85% right in sign). RPBE met it. Trends between faces are barely tested. No measured case had a halogen, a precursor or a large ligand, or was on Mo or a silicide.", "In all 26 whole reactions that were checked against tabulated enthalpies (of metal halides, carbonyls and RuO₄), all four methods put the way from the gaseous precursor to the film too far uphill, by a mean 1.6 to 1.9 eV a molecule (47% to 57% of the mean size). Their spread doesn't show this error, and how it's shared among the steps is unknown.", "A random 162 steps were searched again on PET-MAD alone, about three times as hard and from another seed. In rev-vdW-DF2 its top was over 0.1 eV lower (about 14% of a typical barrier) in 24, and that much higher in 11. Only 10 of the lower ones were converged saddles that lead to the products, and those were at most 0.5 eV lower.", "As a test of the program alone, VASP made r²SCAN+rVV10 single points on the same structures for 1099 steps of smaller fragments without spin. Its barriers differed from our DFT code's by a mean 0.004 eV (0.6% of their mean size), and by at most 0.03."], "outcome": "The top is a saddle that was converged on DFT's forces, with a negative curvature along its mode. DFT relaxations from its two sides gave the structures before and after it. Those could stop at 0.05 eV/Å, so either may be a shelf and no true minimum.", "top_above_the_reactants_eV": {"rev-vdW-DF2": 0.49, "r²SCAN+rVV10": 0.6, "optB88-vdW": 0.45, "RPBE": 0.42, "range": "0.18 eV, 37% of their mean size (0.15 eV without RPBE)"}, "reaction_energy_eV": {"rev-vdW-DF2": 0.0, "r²SCAN+rVV10": 0.0, "optB88-vdW": 0.02, "RPBE": 0.09, "range": "0.09 eV, of values near zero (0.02 eV without RPBE)", "signs": "too near zero to tell"}, "rates": {"about": "By transition-state theory, at kT/h over the highest in free energy of the top and the two sides, with no tunnelling, diffusion or count of equivalent paths. Where two fragments meet, a constant is per site, and is to be multiplied by both coverages. The adsorbate's atoms vibrate harmonically on a rigid slab, with imaginary modes and those under 50 cm⁻¹ raised to that, which understates the entropy of what is loosely bound.", "°C": [200, 300, 400], "forward": {"rev-vdW-DF2_zero_point_change_to_the_top_eV": -0.04, "rev-vdW-DF2_prefactor_over_the_top_at_300_°C_per_s": "3.6e+13", "log10_rate_constant_per_s": {"rev-vdW-DF2": [8.7, 9.6, 10.3], "r²SCAN+rVV10": [7.6, 8.7, 9.4], "optB88-vdW": [9.1, 10.0, 10.5], "RPBE": [9.4, 10.2, 10.8], "range": [1.8, 1.5, 1.4], "range_without_RPBE": [1.5, 1.3, 1.1]}}, "backward": {"rev-vdW-DF2_zero_point_change_to_the_top_eV": -0.01, "rev-vdW-DF2_prefactor_over_the_top_at_300_°C_per_s": "3.6e+13", "log10_rate_constant_per_s": {"rev-vdW-DF2": [8.4, 9.4, 10.0], "r²SCAN+rVV10": [7.2, 8.4, 9.2], "optB88-vdW": [9.0, 9.9, 10.5], "RPBE": [10.1, 10.7, 11.2], "range": [2.9, 2.3, 2.0], "range_without_RPBE": [1.8, 1.5, 1.3]}}}, "in_rev-vdW-DF2": {"apart": {"Al(CH3)F*": "Al to 7 Mo; C to 1 Mo; F to 1 Mo", "AlF*": "Al to 7 Mo; F to 1 Mo", "CH3*": "C to 3 Mo"}, "along_the_path": {"before": {"eV_against_the_top_on_the_structures_mesh": -0.5, "parting_Al1–C2_Å": 2.16, "bonded": "Al to 7 Mo; C to 1 Mo; F to 1 Mo"}, "top": {"eV_against_the_top_on_the_structures_mesh": 0.0, "parting_Al1–C2_Å": 3.55, "bonded": "Al to 7 Mo; C to 1 Mo; F to 1 Mo"}, "after": {"eV_against_the_top_on_the_structures_mesh": -0.46, "parting_Al1–C2_Å": 4.32, "bonded": "Al to 7 Mo; C to 2 Mo; F to 1 Mo"}}, "at_the_top": {"bonds_to_the_slab_Å": {"Al1–Mo(s)": [2.63, 2.73, 2.81, 2.82, 3.01, 3.06, 3.12], "C2–Mo(s)": [2.17], "F6–Mo(s)": [2.25]}, "own_bonds_Å": {"C2–H3": 1.1, "C2–H4": 1.1, "C2–H5": 1.1, "Al1–F6": 1.8}, "bader_charge_e": -0.3, "bader_charges_e": {"Al1": 1.0, "C2": -0.41, "H3": 0.0, "H4": -0.01, "H5": -0.0, "F6": -0.88}, "work_function_eV": {"clean": 4.27, "with_it": 4.48}, "d_band_centre_of_the_bonded_atoms_when_clean_eV": -0.17, "largest_move_of_a_slab_atom_Å": 0.2, "wavenumbers_cm-1": "101i 1i 85 114 157 169 214 246 399 429 455 547 1084 1346 1363 2901 2974 2994", "structure_Å": "Al1 0.00 0.00 1.03; C2 -1.24 3.09 2.26; H3 -1.86 2.33 2.76; H4 -1.70 4.08 2.44; H5 -0.24 3.09 2.71; F6 -1.07 -1.05 2.02; Mo(s) -0.08 0.01 -1.60; Mo(s) -2.54 0.51 -0.70; Mo(s) 1.58 1.93 -0.66; Mo(s) 0.76 -2.40 -0.71; Mo(s) -1.79 -1.97 0.09; Mo(s) -0.97 2.50 0.18; Mo(s) 2.48 -0.50 0.01"}}, "run_times": ["a search for a fragment's poses with the learned potential PET-MAD (90 atoms): 397 s on 16 vCPUs (AMD EPYC).", "a search for a step's saddles with the learned potential PET-MAD (90 atoms): 1,148 s on 16 vCPUs (AMD EPYC).", "rev-vdW-DF2 search for a saddle and its ends in our DFT code, with the learned potential PET-MAD choosing the steps, 2 runs (90 atoms): 889 to 1,665 s each on 16 vCPUs (AMD EPYC, Intel Xeon).", "rev-vdW-DF2 relaxation of a slab in our DFT code (84 atoms): 71 s on 16 vCPUs (Intel Xeon).", "rev-vdW-DF2 single point on a slab in our DFT code, with a search for lower electronic states, 3 runs (84 to 90 atoms): 55 to 1,353 s each on 16 vCPUs (AMD EPYC, Intel Xeon).", "r²SCAN+rVV10 single point on a slab in our DFT code, with a search for lower electronic states, 2 runs (84 to 90 atoms): 183 to 496 s each on 16 vCPUs (AMD EPYC, Intel Xeon).", "optB88-vdW single point on a slab in our DFT code, with a search for lower electronic states, 2 runs (84 to 90 atoms): 81 to 306 s each on 16 vCPUs (Intel Xeon).", "RPBE single point on a slab in our DFT code, with a search for lower electronic states, 2 runs (84 to 90 atoms): 130 to 168 s each on 16 vCPUs (Intel Xeon).", "searches for saddles and their ends with a learned potential, and not DFT (90 atoms): 28 s on one shared H100.", "rev-vdW-DF2 force constants of an adsorbate by finite differences in our DFT code (90 atoms): 1,097 s on 16 vCPUs (AMD EPYC)."]}